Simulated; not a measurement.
{"series": "Selective deposition: Ru(tmm)(CO)₃ [tricarbonyl(trimethylenemethane)ruthenium] on a layer of each inhibitor on aminated monoclinic HfO₂(001), with 3.8 bridging NH₂ and 3.8 bridging OH per nm²", "what_changes": "the inhibitor", "about": "These values are gathered from the members' own records, and the series may have further members that aren't given here. A pair of members is compared in the methods that have both. The methods disagree on it if two put it in opposite orders, each by more than any stated margin, and it's otherwise too close to tell if one is within that margin. Signs are counted likewise. A percentage is null where the mean size is within the margin. Agreement between methods doesn't show that they're right.", "quantities": [{"quantity": "the whole precursor's adsorption energy on the full layer, in eV", "methods_and_checks": ["Plane-wave PAW DFT on slabs in the DFT code. Learned potentials proposed the structures, r²SCAN+rVV10 converged them, and any other method is a single point on those. Energies have no zero-point terms. Each member has the fastest of its searched reactions, by transition-state theory at 250 °C and 10 Pa, so the sort can change along the series. A product can fall back until its by-product leaves, or until a further step uses it up, which is assumed to take a second. An H atom that splits off an arriving molecule on a metal is assumed not to return. The layer is one packing in a small periodic cell, on an ideal slab, and a missing molecule repeats in every cell. A real layer has a range of gaps, and boundaries and dirt, and can spread aside to make room. A co-reactant can also change it, as by hydrolysing a silane's remaining ligands. So these numbers don't say whether a real film grows. No barrier in a layer has been checked against a measurement. Forty cases on layers were searched again, from another seed and with twice the effort. In r²SCAN+rVV10, 76 bound states moved by 0.06 eV on average (5% of the binding), and three were lower by 0.2 to 0.9 eV. 126 reactions' tops moved by 0.15 eV (13% of their mean distance from the gas's level): 12 were lower by 0.2 to 1.3 eV, and 14 higher by 0.2 to 1.0. So the fastest rate at 250 °C moved over a hundredfold on 17 of 75 faces. Both searches share their potentials and their rules for sites, and can miss the same path. These are calculated steps on ideal slabs, and no forecast of whether or where a film grows, even where the methods agree. A rule that we built on such steps called 22 of 50 published cases of selective deposition rightly (44%), where always saying “no selectivity” gets 25."], "members": [{"member": "BuSH [butanethiol]", "r²SCAN+rVV10": -0.43, "rev-vdW-DF2": -0.33, "optB88-vdW": -0.55, "HSE06-D3(BJ)": -0.41, "ωB97M-V": -0.48}]}, {"quantity": "the energy of the fastest reaction's top on the full layer, from the reactants, in eV", "methods_and_checks": ["Plane-wave PAW DFT on slabs in the DFT code. Learned potentials proposed the structures, r²SCAN+rVV10 converged them, and any other method is a single point on those. Energies have no zero-point terms. Each member has the fastest of its searched reactions, by transition-state theory at 250 °C and 10 Pa, so the sort can change along the series. A product can fall back until its by-product leaves, or until a further step uses it up, which is assumed to take a second. An H atom that splits off an arriving molecule on a metal is assumed not to return. The layer is one packing in a small periodic cell, on an ideal slab, and a missing molecule repeats in every cell. A real layer has a range of gaps, and boundaries and dirt, and can spread aside to make room. A co-reactant can also change it, as by hydrolysing a silane's remaining ligands. So these numbers don't say whether a real film grows. No barrier in a layer has been checked against a measurement. Forty cases on layers were searched again, from another seed and with twice the effort. In r²SCAN+rVV10, 76 bound states moved by 0.06 eV on average (5% of the binding), and three were lower by 0.2 to 0.9 eV. 126 reactions' tops moved by 0.15 eV (13% of their mean distance from the gas's level): 12 were lower by 0.2 to 1.3 eV, and 14 higher by 0.2 to 1.0. So the fastest rate at 250 °C moved over a hundredfold on 17 of 75 faces. Both searches share their potentials and their rules for sites, and can miss the same path. These are calculated steps on ideal slabs, and no forecast of whether or where a film grows, even where the methods agree. A rule that we built on such steps called 22 of 50 published cases of selective deposition rightly (44%), where always saying “no selectivity” gets 25."], "members": [{"member": "BuSH [butanethiol]", "note": "[C₄H₉S]* + Ru(tmm)(CO)₃ → [C₄H₉S]Ru(tmm)(CO)₂* + CO, where the inhibitor's group is in square brackets. Its top is a constrained structure, and no saddle.", "r²SCAN+rVV10": 2.49, "rev-vdW-DF2": 2.68, "optB88-vdW": 2.27, "HSE06-D3(BJ)": 2.57, "ωB97M-V": 2.23}]}, {"quantity": "the whole precursor's adsorption energy on the layer with one molecule missing, in eV", "methods_and_checks": ["Plane-wave PAW DFT on slabs in the DFT code. Learned potentials proposed the structures, r²SCAN+rVV10 converged them, and any other method is a single point on those. Energies have no zero-point terms. Each member has the fastest of its searched reactions, by transition-state theory at 250 °C and 10 Pa, so the sort can change along the series. A product can fall back until its by-product leaves, or until a further step uses it up, which is assumed to take a second. An H atom that splits off an arriving molecule on a metal is assumed not to return. The layer is one packing in a small periodic cell, on an ideal slab, and a missing molecule repeats in every cell. A real layer has a range of gaps, and boundaries and dirt, and can spread aside to make room. A co-reactant can also change it, as by hydrolysing a silane's remaining ligands. So these numbers don't say whether a real film grows. No barrier in a layer has been checked against a measurement. Forty cases on layers were searched again, from another seed and with twice the effort. In r²SCAN+rVV10, 76 bound states moved by 0.06 eV on average (5% of the binding), and three were lower by 0.2 to 0.9 eV. 126 reactions' tops moved by 0.15 eV (13% of their mean distance from the gas's level): 12 were lower by 0.2 to 1.3 eV, and 14 higher by 0.2 to 1.0. So the fastest rate at 250 °C moved over a hundredfold on 17 of 75 faces. Both searches share their potentials and their rules for sites, and can miss the same path. These are calculated steps on ideal slabs, and no forecast of whether or where a film grows, even where the methods agree. A rule that we built on such steps called 22 of 50 published cases of selective deposition rightly (44%), where always saying “no selectivity” gets 25."], "members": [{"member": "BuSH [butanethiol]", "r²SCAN+rVV10": -0.82, "rev-vdW-DF2": -0.7, "optB88-vdW": -1.03, "HSE06-D3(BJ)": -0.9, "ωB97M-V": -0.95}]}, {"quantity": "the energy of the fastest reaction's top on the layer with one molecule missing, from the reactants, in eV", "methods_and_checks": ["Plane-wave PAW DFT on slabs in the DFT code. Learned potentials proposed the structures, r²SCAN+rVV10 converged them, and any other method is a single point on those. Energies have no zero-point terms. Each member has the fastest of its searched reactions, by transition-state theory at 250 °C and 10 Pa, so the sort can change along the series. A product can fall back until its by-product leaves, or until a further step uses it up, which is assumed to take a second. An H atom that splits off an arriving molecule on a metal is assumed not to return. The layer is one packing in a small periodic cell, on an ideal slab, and a missing molecule repeats in every cell. A real layer has a range of gaps, and boundaries and dirt, and can spread aside to make room. A co-reactant can also change it, as by hydrolysing a silane's remaining ligands. So these numbers don't say whether a real film grows. No barrier in a layer has been checked against a measurement. Forty cases on layers were searched again, from another seed and with twice the effort. In r²SCAN+rVV10, 76 bound states moved by 0.06 eV on average (5% of the binding), and three were lower by 0.2 to 0.9 eV. 126 reactions' tops moved by 0.15 eV (13% of their mean distance from the gas's level): 12 were lower by 0.2 to 1.3 eV, and 14 higher by 0.2 to 1.0. So the fastest rate at 250 °C moved over a hundredfold on 17 of 75 faces. Both searches share their potentials and their rules for sites, and can miss the same path. These are calculated steps on ideal slabs, and no forecast of whether or where a film grows, even where the methods agree. A rule that we built on such steps called 22 of 50 published cases of selective deposition rightly (44%), where always saying “no selectivity” gets 25."], "members": [{"member": "BuSH [butanethiol]", "note": "[C₄H₉S]* + Ru(tmm)(CO)₃ → [C₄H₉S]Ru(tmm)(CO)₂* + CO, where the inhibitor's group is in square brackets.", "r²SCAN+rVV10": 0.87, "rev-vdW-DF2": 1.04, "optB88-vdW": 0.6, "HSE06-D3(BJ)": 0.85, "ωB97M-V": 0.6}]}]}